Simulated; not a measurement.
{"formula": "Ho(SeO3)Cl", "space_group": "Pnma", "property": "infrared spectrum", "method": {"name": "r²SCAN, from the harmonic vibrations at Γ and the Born charges", "program": "our DFT code", "known_error": "In our tests of r²SCAN on 200 measured infrared and Raman lines of 41 crystals, half of the frequencies were within 1.6% and nine in ten within 7%, soft ones worst, but no intensity was compared with a measurement; none of those tests used our PAW files with 4f in the core."}, "notes": ["By symmetry, the optical modes are 11Ag + 7B1g + 11B2g + 7B3g, seen in Raman spectra alone; 10B1u + 6B2u + 10B3u, seen in infrared spectra alone; and 7Au, seen in neither.", "Only a few kinds of bond are examined in naming a mode's motion, so it may also stretch others.", "The lines are at their harmonic, transverse frequencies. Stability away from Γ wasn't calculated. Intensities are areas, averaged over directions and for a mole of the formula as it's written. A relative one has the largest as 100, and is null where symmetry forbids the line. Brackets give the direction of the field that is absorbed. Only the main shares of the kinetic energy are given.", "The remaining notes are on the crystal's structure and ground state.", "Ho is calculated as trivalent, with its 4f electrons held in the core, so their moment and levels are left out. Its PAW file is pslibrary's, regenerated with an added f projector that was set by agreement with VASP.", "The gap in r²SCAN is usually too narrow, but the 4f levels that are left out, above all Pr's and Tb's, can really lie inside a wide gap, and make the real one narrower still."], "values": {"infrared_active_lines": 26, "strongest_line_cm-1": 654, "its_intensity_km_per_mol": 1008, "total_intensity_km_per_mol": 3495, "highest_polar_longitudinal_frequency_cm-1": 910, "lines": [{"frequency_cm-1": 43, "symmetry": "Au", "relative_intensity": null, "raman_active": false, "kinetic_energy": "Ho 47%, Se 36%"}, {"frequency_cm-1": 61, "symmetry": "B2g", "relative_intensity": null, "raman_active": true, "kinetic_energy": "Ho 45%, Se 24%, Cl 18%"}, {"frequency_cm-1": 65, "symmetry": "Ag", "relative_intensity": null, "raman_active": true, "kinetic_energy": "Se 49%, O 23%, Ho 22%", "motion": "shifts SeO₃ groups"}, {"frequency_cm-1": 67, "symmetry": "B1u (∥ c)", "relative_intensity": 0, "raman_active": false, "kinetic_energy": "Ho 54%, Se 20%, O 16%"}, {"frequency_cm-1": 70, "symmetry": "B2u (∥ b)", "relative_intensity": 0, "raman_active": false, "kinetic_energy": "O 56%, Cl 43%"}, {"frequency_cm-1": 75, "symmetry": "Au", "relative_intensity": null, "raman_active": false, "kinetic_energy": "Cl 84%"}, {"frequency_cm-1": 76, "symmetry": "B3g", "relative_intensity": null, "raman_active": true, "kinetic_energy": "Cl 82%"}, {"frequency_cm-1": 83, "symmetry": "B1g", "relative_intensity": null, "raman_active": true, "kinetic_energy": "Cl 81%"}, {"frequency_cm-1": 85, "symmetry": "B3u (∥ a)", "relative_intensity": 3, "raman_active": false, "kinetic_energy": "Se 39%, Ho 26%, Cl 22%"}, {"frequency_cm-1": 86, "symmetry": "Ag", "relative_intensity": null, "raman_active": true, "kinetic_energy": "Ho 74%"}, {"frequency_cm-1": 95, "symmetry": "B3g", "relative_intensity": null, "raman_active": true, "kinetic_energy": "Se 34%, Ho 32%, O 30%"}, {"frequency_cm-1": 100, "symmetry": "B1g", "relative_intensity": null, "raman_active": true, "kinetic_energy": "Se 41%, Ho 26%, Cl 17%"}, {"frequency_cm-1": 101, "symmetry": "B2u (∥ b)", "relative_intensity": 5, "raman_active": false, "kinetic_energy": "O 44%, Cl 43%"}, {"frequency_cm-1": 104, "symmetry": "Ag", "relative_intensity": null, "raman_active": true, "kinetic_energy": "Cl 74%"}, {"frequency_cm-1": 107, "symmetry": "B2g", "relative_intensity": null, "raman_active": true, "kinetic_energy": "Ho 39%, O 30%, Se 21%"}, {"frequency_cm-1": 107, "symmetry": "B3u (∥ a)", "relative_intensity": 0, "raman_active": false, "kinetic_energy": "Cl 65%, Se 22%"}, {"frequency_cm-1": 109, "symmetry": "B1u (∥ c)", "relative_intensity": 0, "raman_active": false, "kinetic_energy": "O 41%, Se 34%, Ho 20%"}, {"frequency_cm-1": 111, "symmetry": "B2g", "relative_intensity": null, "raman_active": true, "kinetic_energy": "Ho 52%, Se 23%, O 15%"}, {"frequency_cm-1": 122, "symmetry": "B3g", "relative_intensity": null, "raman_active": true, "kinetic_energy": "O 75%", "motion": "turns SeO₃ groups"}, {"frequency_cm-1": 138, "symmetry": "B1g", "relative_intensity": null, "raman_active": true, "kinetic_energy": "O 92%", "motion": "turns SeO₃ groups"}, {"frequency_cm-1": 141, "symmetry": "B1u (∥ c)", "relative_intensity": 1, "raman_active": false, "kinetic_energy": "Cl 79%"}, {"frequency_cm-1": 144, "symmetry": "Au", "relative_intensity": null, "raman_active": false, "kinetic_energy": "O 37%, Se 29%, Ho 28%"}, {"frequency_cm-1": 145, "symmetry": "B2g", "relative_intensity": null, "raman_active": true, "kinetic_energy": "Cl 66%, Ho 20%"}, {"frequency_cm-1": 148, "symmetry": "Ag", "relative_intensity": null, "raman_active": true, "kinetic_energy": "Ho 80%"}, {"frequency_cm-1": 153, "symmetry": "B3u (∥ a)", "relative_intensity": 0, "raman_active": false, "kinetic_energy": "Ho 79%"}, {"frequency_cm-1": 160, "symmetry": "B2u (∥ b)", "relative_intensity": 5, "raman_active": false, "kinetic_energy": "Se 41%, Ho 37%, O 20%"}, {"frequency_cm-1": 180, "symmetry": "B2g", "relative_intensity": null, "raman_active": true, "kinetic_energy": "O 51%, Ho 27%, Se 21%"}, {"frequency_cm-1": 185, "symmetry": "B1g", "relative_intensity": null, "raman_active": true, "kinetic_energy": "Ho 60%, Se 20%, O 19%"}, {"frequency_cm-1": 185, "symmetry": "Au", "relative_intensity": null, "raman_active": false, "kinetic_energy": "O 86%", "motion": "turns SeO₃ groups"}, {"frequency_cm-1": 194, "symmetry": "B3g", "relative_intensity": null, "raman_active": true, "kinetic_energy": "Ho 61%, Se 22%, O 16%"}, {"frequency_cm-1": 201, "symmetry": "Ag", "relative_intensity": null, "raman_active": true, "kinetic_energy": "Se 45%, O 37%, Cl 17%"}, {"frequency_cm-1": 203, "symmetry": "B3u (∥ a)", "relative_intensity": 11, "raman_active": false, "kinetic_energy": "Ho 33%, Se 30%, O 25%"}, {"frequency_cm-1": 215, "symmetry": "B1u (∥ c)", "relative_intensity": 3, "raman_active": false, "kinetic_energy": "O 44%, Ho 38%, Se 18%"}, {"frequency_cm-1": 216, "symmetry": "B1u (∥ c)", "relative_intensity": 29, "raman_active": false, "kinetic_energy": "Cl 32%, Ho 30%, O 25%"}, {"frequency_cm-1": 229, "symmetry": "B3u (∥ a)", "relative_intensity": 0, "raman_active": false, "kinetic_energy": "Cl 70%, Se 16%"}, {"frequency_cm-1": 232, "symmetry": "Ag", "relative_intensity": null, "raman_active": true, "kinetic_energy": "Cl 68%, Se 17%"}, {"frequency_cm-1": 237, "symmetry": "Ag", "relative_intensity": null, "raman_active": true, "kinetic_energy": "O 75%"}, {"frequency_cm-1": 238, "symmetry": "B2g", "relative_intensity": null, "raman_active": true, "kinetic_energy": "Se 47%, O 39%", "motion": "shifts SeO₃ groups"}, {"frequency_cm-1": 245, "symmetry": "B3u (∥ a)", "relative_intensity": 6, "raman_active": false, "kinetic_energy": "O 81%", "motion": "turns SeO₃ groups"}, {"frequency_cm-1": 247, "symmetry": "B2g", "relative_intensity": null, "raman_active": true, "kinetic_energy": "Cl 95%"}, {"frequency_cm-1": 255, "symmetry": "B1u (∥ c)", "relative_intensity": 0, "raman_active": false, "kinetic_energy": "Cl 60%, Se 23%"}, {"frequency_cm-1": 287, "symmetry": "Au", "relative_intensity": null, "raman_active": false, "kinetic_energy": "O 78%", "motion": "stretches Ho–O"}, {"frequency_cm-1": 300, "symmetry": "B3g", "relative_intensity": null, "raman_active": true, "kinetic_energy": "O 91%", "motion": "stretches Ho–O"}, {"frequency_cm-1": 304, "symmetry": "B1g", "relative_intensity": null, "raman_active": true, "kinetic_energy": "O 90%", "motion": "stretches Ho–O"}, {"frequency_cm-1": 309, "symmetry": "B2u (∥ b)", "relative_intensity": 11, "raman_active": false, "kinetic_energy": "O 89%", "motion": "turns SeO₃ groups"}, {"frequency_cm-1": 335, "symmetry": "Au", "relative_intensity": null, "raman_active": false, "kinetic_energy": "O 95%", "motion": "bends SeO₃ groups"}, {"frequency_cm-1": 342, "symmetry": "B2u (∥ b)", "relative_intensity": 6, "raman_active": false, "kinetic_energy": "O 92%", "motion": "bends SeO₃ groups"}, {"frequency_cm-1": 350, "symmetry": "B1g", "relative_intensity": null, "raman_active": true, "kinetic_energy": "O 91%", "motion": "stretches Ho–O"}, {"frequency_cm-1": 353, "symmetry": "B3g", "relative_intensity": null, "raman_active": true, "kinetic_energy": "O 92%", "motion": "stretches Ho–O"}, {"frequency_cm-1": 423, "symmetry": "Ag", "relative_intensity": null, "raman_active": true, "kinetic_energy": "O 74%, Se 24%", "motion": "bends SeO₃ groups"}, {"frequency_cm-1": 433, "symmetry": "B3u (∥ a)", "relative_intensity": 16, "raman_active": false, "kinetic_energy": "O 71%, Se 25%", "motion": "bends SeO₃ groups"}, {"frequency_cm-1": 440, "symmetry": "B1u (∥ c)", "relative_intensity": 1, "raman_active": false, "kinetic_energy": "O 80%, Se 18%", "motion": "bends SeO₃ groups"}, {"frequency_cm-1": 443, "symmetry": "B2g", "relative_intensity": null, "raman_active": true, "kinetic_energy": "O 82%, Se 16%", "motion": "bends SeO₃ groups"}, {"frequency_cm-1": 501, "symmetry": "Ag", "relative_intensity": null, "raman_active": true, "kinetic_energy": "O 86%", "motion": "bends SeO₃ groups"}, {"frequency_cm-1": 519, "symmetry": "B3u (∥ a)", "relative_intensity": 21, "raman_active": false, "kinetic_energy": "O 83%, Se 16%", "motion": "bends SeO₃ groups"}, {"frequency_cm-1": 519, "symmetry": "B2g", "relative_intensity": null, "raman_active": true, "kinetic_energy": "O 85%, Se 15%", "motion": "bends SeO₃ groups"}, {"frequency_cm-1": 532, "symmetry": "B1u (∥ c)", "relative_intensity": 6, "raman_active": false, "kinetic_energy": "O 83%, Se 16%", "motion": "bends SeO₃ groups"}, {"frequency_cm-1": 654, "symmetry": "B2u (∥ b)", "relative_intensity": 100, "raman_active": false, "kinetic_energy": "O 84%, Se 16%", "motion": "stretches Se–O antisymmetrically"}, {"frequency_cm-1": 655, "symmetry": "Au", "relative_intensity": null, "raman_active": false, "kinetic_energy": "O 84%, Se 16%", "motion": "stretches Se–O antisymmetrically"}, {"frequency_cm-1": 707, "symmetry": "B3g", "relative_intensity": null, "raman_active": true, "kinetic_energy": "O 88%", "motion": "stretches Se–O antisymmetrically"}, {"frequency_cm-1": 710, "symmetry": "B1g", "relative_intensity": null, "raman_active": true, "kinetic_energy": "O 87%", "motion": "stretches Se–O antisymmetrically"}, {"frequency_cm-1": 735, "symmetry": "B1u (∥ c)", "relative_intensity": 75, "raman_active": false, "kinetic_energy": "O 86%", "motion": "stretches Se–O antisymmetrically"}, {"frequency_cm-1": 766, "symmetry": "Ag", "relative_intensity": null, "raman_active": true, "kinetic_energy": "O 86%", "motion": "stretches Se–O antisymmetrically"}, {"frequency_cm-1": 786, "symmetry": "B3u (∥ a)", "relative_intensity": 16, "raman_active": false, "kinetic_energy": "O 88%", "motion": "stretches Se–O antisymmetrically"}, {"frequency_cm-1": 836, "symmetry": "B2g", "relative_intensity": null, "raman_active": true, "kinetic_energy": "O 89%", "motion": "stretches Se–O"}, {"frequency_cm-1": 862, "symmetry": "B3u (∥ a)", "relative_intensity": 1, "raman_active": false, "kinetic_energy": "O 91%", "motion": "stretches Se–O symmetrically"}, {"frequency_cm-1": 873, "symmetry": "B1u (∥ c)", "relative_intensity": 27, "raman_active": false, "kinetic_energy": "O 91%", "motion": "stretches Se–O symmetrically"}, {"frequency_cm-1": 877, "symmetry": "Ag", "relative_intensity": null, "raman_active": true, "kinetic_energy": "O 92%", "motion": "stretches Se–O symmetrically"}, {"frequency_cm-1": 879, "symmetry": "B2g", "relative_intensity": null, "raman_active": true, "kinetic_energy": "O 89%", "motion": "stretches Se–O"}]}, "structure": {"cell": {"a": 7.267, "b": 6.902, "c": 8.751}, "sites": [["Ho", "4c", 0.1023, 0.25, 0.0386], ["Se", "4c", 0.211, 0.25, 0.6327], ["Cl", "4c", 0.4344, 0.25, 0.1851], ["O", "4c", 0.2502, 0.25, 0.821], ["O", "8d", 0.1402, 0.5725, 0.0692]], "relaxed_in": "r²SCAN", "starting_structure": "a measured one from the Crystallography Open Database"}, "ground_state": {"method": "r²SCAN", "program": "our DFT code", "energy_above_hull_meV_per_atom": 0, "magnetic_order_without_4f_moments": "none"}, "notes_on_the_results": {"notes": ["The Born charges, as means over directions and each element's atoms, are 4.10 for Ho, 2.88 for Se, −1.27 for Cl and −1.90 for O. A line's dipole needn't follow from the mean Born charges, since their principal values run from 1.93 to 3.72 for Se, from −2.10 to −0.80 for Cl and from −3.76 to −0.80 for O."]}, "run_times": {"this_property": ["Our DFT code, r²SCAN DFPT Γ-point phonons, permittivity and Born charges with their ground state (24 atoms, 24 k-points, 96-point k-mesh for the field's response in a reduced basis): 11 min on 16 vCPUs (AMD EPYC)."]}}